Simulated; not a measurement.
{"formula": "AuAsO2", "space_group": "C2", "property": "orbital make-up of the electronic states", "method": {"name": "r²SCAN+rVV10, with Löwdin's projections of the states", "program": "our DFT code", "known_error": "In our tests on 61 crystals, our DFT code and VASP agreed within 0.05 eV on a centre and 1 point on a share nine times in ten, but another choice of orbitals often changes a share by 10 to 60% of itself, and typically moves a centre by 0.1 eV, or by 0.3 for an early metal's d and 0.7 for a metal's p."}, "notes": ["Our DFT code projects the states on free atoms' orbitals, made orthogonal by Löwdin's method, and our own script averages over energy, so counts and shares are approximate.", "A shell's centre is the mean energy of the middle 80% of its filled states, over all its element's atoms, and its marks are the means around their 10% and 90% points. Its count includes its share of the bonds, so a formally empty shell has one too.", "What a shell has below the lowest energy that is counted, as in the 2s bands of N, O and F, is left out, so its count can be short.", "Energies are from the valence-band top, and states are counted down to −12 eV, or −17 for As 4s. A shell may have gaps between its marks, so its centre is a mean and needn't be a level. Weight in a distant band can pull a mark far out, and the centre too.", "The shares of the highest filled and the lowest empty state are means over any states that are degenerate with them. Those within 0.3 eV can differ, since a flatter band nearby can outweigh that state.", "These states are calculated without spin–orbit coupling, which would split Au 5d.", "The remaining notes are on the crystal's structure and ground state.", "In our tests on compounds of Rh, Ir, Pd, Pt or Au with oxygen or a halogen, the gap in r²SCAN+rVV10 was typically 30 to 50% narrower than HSE06's, which may itself be too wide.", "With spin–orbit coupling a gap in r²SCAN+rVV10 is usually too narrow, so it needn't be nearer the real one than the gap without."], "caution": "Some of these results are doubtful; see the notes after them.", "values": {"filled_shells": {"Au 5d": {"electrons_per_atom": 9.5, "centre_eV": -3.48, "lower_mark_eV": -5.5, "upper_mark_eV": -2.2}, "As 4s": {"electrons_per_atom": 1.0, "centre_eV": -10.43, "lower_mark_eV": -12.9, "upper_mark_eV": -3.7}, "As 4p": {"electrons_per_atom": 1.7, "centre_eV": -6.25, "lower_mark_eV": -8.7, "upper_mark_eV": -2.8}, "O 2p": {"electrons_per_atom": 4.8, "centre_eV": -4.49, "lower_mark_eV": -7.9, "upper_mark_eV": -2.2}}, "shares_within_0.3_eV_of_the_valence_band_top_percent": {"Au 5d": 48, "O 2p": 14, "As 4p": 7, "As 4s": 4, "the rest": 27}, "shares_within_0.3_eV_of_the_conduction_band_bottom_percent": {"As 4p": 25, "O 2p": 13, "As 4s": 11, "Au 5d": 7, "the rest": 45}, "shares_of_the_highest_filled_state_percent": {"Au 5d": 48, "O 2p": 14, "As 4p": 6, "As 4s": 4, "the rest": 29}, "shares_of_the_lowest_empty_state_percent": {"As 4p": 43, "O 2p": 9, "Au 5d": 3, "As 4s": 1, "the rest": 43}}, "structure": {"cell": {"a": 9.937, "b": 4.522, "c": 6.137, "beta": 93.74}, "sites": [["Au", "4c", 0.0062, 0, 0.2652], ["As", "4c", 0.2043, 0.1966, 0.8267], ["O", "4c", 0.1754, 0.4722, 0.0259], ["O", "4c", 0.1978, 0.8565, 0.3525]], "relaxed_in": "r²SCAN+rVV10", "starting_structure": "a calculated one from the Alexandria database"}, "ground_state": {"method": "r²SCAN+rVV10", "program": "our DFT code", "energy_above_hull_meV_per_atom": 155, "magnetic_order": "none"}, "notes_on_the_results": {"notes": ["The rest of the states lies in shells that aren't named, such as most elements' outer s, or in no orbital, as between the atoms. At the conduction-band bottom it is so large that the named shells are a poor description. Most metals' empty p shells aren't projected on, so their neighbours' counts and shares take in part of that weight."]}, "run_times": {"this_property": ["Our DFT code, r²SCAN+rVV10 single point with density of states (8 atoms, 144 k-points, 1,764-point k-mesh for the density of states): 25 s on 16 vCPUs (AMD EPYC)."]}}